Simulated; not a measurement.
{"property": "energy of a planar fault", "host": "CdTe", "host_structure": "zinc-blende", "fault": "intrinsic stacking fault on (1 1 1)", "condition": "2×10²⁰ free electrons per cm³", "series": ["The intrinsic stacking fault on (1 1 1) in zinc-blende CdTe, by free carriers"], "definition": "The energy is the excess over the perfect crystal, for each unit of the fault's area. The carriers have a uniform background of opposite charge in place of dopants, in the neutral crystal's lattice. The smearing weakens their binding, and a deep level can draw only on the carriers of this short cell.", "method": "r²SCAN, with plane waves and PAW, in a periodic cell of 28 atoms with no vacuum, and one fault in its 53 Å. The stacking defines the structure, so none was searched for. The atoms and the cell relaxed along the normal, keeping the threefold symmetry. The plane waves faded out smoothly about a cutoff of 390 eV, with Gaussian smearing of 0.1 eV, and energies are taken to zero width. It was relaxed on 11×11×1 k-points, and its energy is on 22×22×2. The DFT code's search for lower electronic states ran on each final structure, and included magnetic ones. HSE06, PBEsol and LDA repeated it as single points on r²SCAN's structures, at 300, 300 and 300 eV. The structures were scaled by 0.990 for PBEsol and 0.977 for LDA, which brings the pure host to that functional's own volume. HSE06 took the coarser mesh, and its energies add r²SCAN's change from that to the finer one. There is no spin–orbit coupling, and no vibration or temperature. Neighbours are listed out to 3.46 Å, or to 1.22 times the nearest one's distance if that is more.", "known_errors": "Against measured intrinsic, I2 and single Shockley faults in 20 semiconductors, the median error was 10% (6 mJ/m²) in r²SCAN, 11% in HSE06, 18% in PBEsol and 29% in LDA. r²SCAN missed by a factor of 1.7 to 4.6 in ZnO, where it was low, and in GaN, InN, BeO, ZnS and ZnSe, where it was high. Other stackings' energies weren't checked. Cells half as long again moved 14 faults' energies by 1.2 mJ/m² (0.5%) on average, and at most by 9 (2.5%). The effect of strain or of carriers hasn't been checked against measurements.", "fault_energy_mJ_per_m2": {"r2SCAN": 10.7, "HSE06": 10.4, "PBEsol": 13.2, "LDA": 15.9}, "agreement": "The methods agree on the sign. They span 5.5, or 44% of their mean size.", "at_the_fault_r2SCAN": {"energy_for_each_cell_of_the_plane_meV": 12.4, "area_of_that_cell_ang2": 18.62, "on_the_coarser_mesh_mJ_per_m2": 10.8, "expansion_along_the_normal_ang": 0.021, "layers_by_cubic_or_hexagonal_stacking": "cccccchhcccccc", "nearest_inequivalent_atoms": [{"element": "Te", "height_ang": -4.27, "stacking": "cubic", "neighbours_ang": "4 Cd at 2.841", "bader_charge_e": -0.63}, {"element": "Cd", "height_ang": -3.32, "stacking": "hexagonal", "neighbours_ang": "3 Te at 2.841, 1 Te at 2.846", "bader_charge_e": 0.61}, {"element": "Te", "height_ang": -0.48, "stacking": "hexagonal", "neighbours_ang": "3 Cd at 2.841, 1 Cd at 2.846", "bader_charge_e": -0.63}, {"element": "Cd", "height_ang": 0.48, "stacking": "hexagonal", "neighbours_ang": "4 Te at 2.842", "bader_charge_e": 0.62}, {"element": "Te", "height_ang": 3.32, "stacking": "hexagonal", "neighbours_ang": "4 Cd at 2.841", "bader_charge_e": -0.63}, {"element": "Cd", "height_ang": 4.27, "stacking": "cubic", "neighbours_ang": "4 Te at 2.840", "bader_charge_e": 0.61}]}, "perfect_crystal_r2SCAN": {"space_group": "F-43m (216)", "unstrained_cell_to_which_the_indices_refer": {"a_ang": 6.558, "b_ang": 6.558, "c_ang": 6.558, "alpha": 90.0, "beta": 90.0, "gamma": 90.0}, "bulk_modulus_at_fixed_shape_and_sites_GPa": 40, "unstrained_gap_eV": 1.17, "atoms": [{"element": "Te", "neighbours_ang": "4 Cd at 2.839", "bader_charge_e": -0.62}, {"element": "Cd", "neighbours_ang": "4 Te at 2.839", "bader_charge_e": 0.61}]}, "structure_r2SCAN": {"space_group": "P3m1 (156)", "cell_ang": [[4.637, 0.0, 0.0], [2.318, 4.016, 0.0], [0.0, 0.0, 53.025]], "atoms_ang": ["Cd 0.000 0.000 -0.011", "Te 0.000 0.000 2.829", "Cd 4.637 2.677 3.775", "Te 4.637 2.677 6.615", "Cd 2.318 1.339 7.561", "Te 2.318 1.339 10.401", "Cd 0.000 0.000 11.347", "Te 0.000 0.000 14.187", "Cd 4.637 2.677 15.133", "Te 4.637 2.677 17.973", "Cd 2.318 1.339 18.919", "Te 2.318 1.339 21.760", "Cd 0.000 0.000 22.709", "Te 0.000 0.000 25.555", "Cd 2.318 1.339 26.507", "Te 2.318 1.339 29.351", "Cd 0.000 0.000 30.299", "Te 0.000 0.000 33.137", "Cd 4.637 2.677 34.084", "Te 4.637 2.677 36.923", "Cd 2.318 1.339 37.870", "Te 2.318 1.339 40.709", "Cd 0.000 0.000 41.656", "Te 0.000 0.000 44.495", "Cd 4.637 2.677 45.442", "Te 4.637 2.677 48.281", "Cd 2.318 1.339 49.228", "Te 2.318 1.339 52.067"]}, "run_times": ["r²SCAN relaxation of the perfect crystal, in the DFT code (2 atoms): 9 s on 8 vCPUs (AMD EPYC).", "r²SCAN relaxation of a fault, with single points of it and of the perfect crystal, in the DFT code (28 atoms): 1,080 s on 16 vCPUs (Intel Xeon).", "HSE06 single points on r²SCAN's structures, in the DFT code (28 atoms): 737 s on 32 vCPUs (AMD EPYC).", "PBEsol search for the perfect crystal's volume, in the DFT code (2 atoms): 4 s on 8 vCPUs (AMD EPYC).", "PBEsol single points on r²SCAN's structures, in the DFT code (28 atoms): 427 s on 16 vCPUs (Intel Xeon 6975P-C).", "LDA search for the perfect crystal's volume, in the DFT code (2 atoms): 3 s on 8 vCPUs (AMD EPYC).", "LDA single points on r²SCAN's structures, in the DFT code (28 atoms): 436 s on 16 vCPUs (Intel Xeon)."]}